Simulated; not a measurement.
{"material": "amorphous Ge₁₄As₈Te₇₈", "nominal_atomic_percent": {"As": 8.0, "Ge": 14.0, "Te": 78.0}, "how_its_cells_were_made": "A learned potential (a NEP) cooled 6 melts of about 100 atoms (starting temperature 1200 K) at 0.7 K/ps, under 0.3 GPa, and another, PET-MAD, annealed them. VASP, in r²SCAN+rVV10 without spin, then relaxed each glass's atoms and volume at 0 K. The melts were cooled under a load, which was chosen to bring six trial glasses near their measured densities. So fast a quench leaves more disorder than a real glass has, and the composition may really crystallise or unmix.", "cells": 6, "density": {"method": "The volume that VASP's r²SCAN+rVV10 gave after the learned potential's quench.", "known_error": "It was about 4% under the measured density in 32 chalcogenide glasses and films.", "g_per_cm3": 5.44}, "thermal_conductivity": {"method": "Calculated by the harmonic theory of Allen and Feldman, in r²SCAN+rVV10 without spin, by our plane-wave PAW DFT code. That relaxed each cell's atoms again at its volume, to 0.003 eV/Å, and found its force constants by perturbation theory, at 300 eV and Γ. They were interpolated to 4×4×4 wavevectors, with the long-ranged forces of the Born charges. Those forces are left out in cells 1, 3, 4, 5 and 6, where the filled and empty levels at that k-point, which may be a defect's, lie within 0.5 eV, and the levels there are smeared by 0.05 eV. A mode's diffusivity sums its couplings to the others by the heat flux, and we gave that sum's delta function a Gaussian's standard deviation of 0.27 meV, which is four spacings of the lower half of the modes. The modes have Bose–Einstein statistics, and the structure is frozen at every temperature. Anharmonicity, the long free paths of sound waves, any electrons' heat and a film's interfaces are left out.", "known_error": "It usually reads low, and it failed its check on changes. For about 35 chalcogenide glasses and films at room temperature, it gave a median of about 0.75 of the measured value, and 0.6 to 1.15 for eight in ten. Most bulk selenides read about 0.7, as did Ge₂Sb₂Te₅, the best-measured film, while one laboratory's films and two Te-rich glasses mostly read high. It followed the changes among bulk Ge–Ga–Se glasses, but among like tellurides it did worse than assuming none. Other temperatures are unchecked, and many such glasses soften or crystallise below 600 K.", "numerical_tests": "In tests on about ten chalcogenide cells, another k-point moved the value at 300 K by up to 4%, and the recommended 500 eV by about 1% at most. Leaving out the Born charges' forces lowered it by 2 to 6%. VASP's force constants, with our own sum, gave 7% more in one cell. Twice the atoms moved GeSe₂'s by −1 ± 3%.", "cautions": ["Some of these results are doubtful; see the notes after them."], "at_300_k_w_per_m_k": 0.126, "its_standard_error_over_the_cells": 0.004, "by_cell_at_300_k_w_per_m_k": {"1": 0.124, "2": 0.123, "3": 0.136, "4": 0.11, "5": 0.13, "6": 0.133}, "thermal_diffusivity_at_300_k_mm2_per_s": 0.11, "by_temperature_w_per_m_k": {"100 K": 0.12, "150 K": 0.123, "200 K": 0.125, "250 K": 0.126, "300 K": 0.126, "400 K": 0.126, "500 K": 0.126, "600 K": 0.127}, "notes_on_the_results": {"cautions": ["In cells 2 and 3, some interpolated modes away from Γ are imaginary, and are left out.", "Cell 3: It had an imaginary mode of 3.2 cm⁻¹ at Γ, and was pushed along that and relaxed again."]}}, "minimum_thermal_conductivity": {"method": "Cahill and Pohl's formula, for comparison, with the speeds of sound from Voigt's averages of VASP's r²SCAN+rVV10 elastic constants. For those a learned potential proposed how the ions follow a strain.", "known_error": "It reads high. For about 35 chalcogenides, the value at 300 K was a median 1.3 times the measured one, and 1.1 to 2.1 for eight in ten. Such cells' Young's moduli average about 14% under the measured ones, so the speeds are probably a little low.", "longitudinal_and_transverse_speeds_km_per_s": [2.13, 1.13], "at_300_k_w_per_m_k": 0.22, "at_high_temperature_w_per_m_k": 0.23}, "thermodynamics": {"method": "Our harmonic sums over the same r²SCAN+rVV10 modes of our DFT code, at constant volume.", "known_error": "They weren't checked against measurements. They leave out anharmonicity, expansion, the glass transition and the configurational entropy.", "heat_capacity_j_per_g_k": {"100 K": 0.176, "150 K": 0.195, "200 K": 0.203, "250 K": 0.207, "300 K": 0.21, "400 K": 0.212, "500 K": 0.213, "600 K": 0.214}, "vibrational_entropy_at_300_k_j_per_k_and_mole_of_atoms": 49.0, "zero_point_energy_mev_per_atom": 18.8}, "vibrations": {"method": "Our sums over the same harmonic r²SCAN+rVV10 modes and Allen–Feldman diffusivities of our DFT code, with the cells pooled. A participation ratio is 1 where all atoms share a mode's energy equally.", "known_error": "They weren't checked against measurements. In four cells of various glasses, VASP's wavenumbers agreed within about 5 cm⁻¹ (root mean square). So small a cell describes the lowest band poorly, and overstates a localised mode's participation ratio.", "columns": ["per cent of the modes", "their mean diffusivity in mm²/s", "per cent of the conductivity at 300 K", "their mean participation ratio at Γ", "per cent of the infrared intensity at Γ, by the Born charges of cell 2"], "by_wavenumber_per_cm": {"0 to 20": [3.9, 0.443, 16.0, 0.4, 1.5], "20 to 40": [13.0, 0.244, 29.5, 0.46, 5.5], "40 to 60": [15.6, 0.166, 24.0, 0.46, 9.6], "60 to 80": [16.6, 0.119, 18.2, 0.45, 9.7], "80 to 100": [10.4, 0.067, 6.4, 0.31, 13.4], "100 to 120": [5.6, 0.032, 1.6, 0.14, 8.5], "120 to 140": [7.2, 0.025, 1.6, 0.14, 13.6], "140 to 160": [6.5, 0.02, 1.2, 0.11, 7.9], "160 to 180": [5.3, 0.01, 0.5, 0.07, 6.9], "180 to 200": [5.1, 0.007, 0.3, 0.06, 7.3], "200 to 220": [6.1, 0.009, 0.4, 0.06, 6.8], "220 to 240": [3.6, 0.007, 0.2, 0.05, 8.1], "240 to 260": [1.1, 0.001, 0.0, 0.03, 1.1], "260 to 280": [0.1, 0.0, 0.0, 0.02, 0.0]}}, "run_times": ["r²SCAN+rVV10 relaxation, perturbation theory and Allen–Feldman sums in our DFT code, 5 runs (100 atoms): 2,837 to 6,383 s each on 16 vCPUs (AMD EPYC).", "r²SCAN+rVV10 relaxation, perturbation theory with a field and Allen–Feldman sums in our DFT code (100 atoms): 3,078 s on 16 vCPUs (AMD EPYC)."]}